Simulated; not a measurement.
{"formula": "MnSc2ZrS6", "space_group": "R3", "property": "Bader charges", "method": {"name": "r²SCAN, with Bader's analysis of the density", "program": "our DFT code", "known_error": "In our tests on over 100 crystals, our DFT code's and VASP's mean charges of an element differed by 0.01 e in the median, and by about 0.3 e at most, in perchlorates, where our DFT code's match a calculation with all the electrons."}, "notes": ["A Bader charge is not an oxidation state: in a salt it's usually smaller, and in an alloy it also counts how the atoms share the space.", "Our own script averages the atoms' charges, and gives any maximum of the density on a bond between two like atoms of a non-metal or metalloid to those atoms.", "The remaining notes are on the crystal's structure and ground state.", "r²SCAN can choose the wrong magnetic order, or give one to a crystal that really has none."], "caution": "The crystal's structure or ground state is in some doubt; see the notes after the results.", "values": {"mean_charges_e": {"Mn": 1.32, "Sc": 1.89, "Zr": 2.21, "S": -1.22}, "mean_basin_volumes_Å3": {"Mn": 11.8, "Sc": 10.2, "Zr": 12.6, "S": 27.6}}, "structure": {"cell": {"a": 6.429, "c": 17.606}, "sites": [["Mn", "3a", 0, 0, 0], ["Sc", "3a", 0, 0, 0.1949], ["Sc", "3a", 0, 0, 0.6965], ["Zr", "3a", 0, 0, 0.5048], ["S", "9b", -0.0028, 0.3084, 0.6009], ["S", "9b", 0.006, 0.6918, 0.1]], "relaxed_in": "r²SCAN", "starting_structure": "a calculated one from the Alexandria database"}, "ground_state": {"method": "r²SCAN", "program": "our DFT code", "energy_above_hull_meV_per_atom": 56, "magnetic_order": "antiferromagnetic"}, "notes_on_the_results": {"notes": ["The remaining notes are on the crystal's structure and ground state.", "Without a U, the gap in r²SCAN of a compound with moments on an open d shell can be several times too narrow."]}, "run_times": {"this_property": ["Our DFT code, r²SCAN single point with Bader charges (20 atoms, 108 k-points, spin-polarised): 47 s on 16 vCPUs (AMD EPYC)."]}}